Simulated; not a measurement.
{"formula": "Nb4VGa3", "space_group": "I4/mcm", "property": "Bader charges", "method": {"name": "r²SCAN, with Bader's analysis of the density", "program": "our DFT code", "known_error": "In our tests on over 100 crystals, our DFT code's and VASP's mean charges of an element differed by 0.01 e in the median, and by about 0.3 e at most, in perchlorates, where our DFT code's match a calculation with all the electrons."}, "notes": ["Sites are numbered by element in the order of the structure's list, and are given only where an element's atoms differ by 0.05 e or more.", "A Bader charge is not an oxidation state: in a salt it's usually smaller, and in an alloy it also counts how the atoms share the space.", "Our own script averages the atoms' charges, and gives any maximum of the density on a bond between two like atoms of a non-metal or metalloid to those atoms.", "Electrons between the atoms, as in an electride, count as an atom's unless the density has a maximum there."], "caution": "The crystal's structure or ground state is in some doubt; see the notes after the results.", "structure": {"cell": {"a": 10.194, "c": 4.999}, "sites": [["Nb", "16k", 0.0792, 0.2223, 0], ["V", "4b", 0, 0.5, 0.25], ["Ga", "4a", 0, 0, 0.25], ["Ga", "8h", 0.1581, 0.6581, 0]], "relaxed_in": "r²SCAN", "starting_structure": "a calculated one from the Alexandria database"}, "values": {"mean_charges_e": {"Nb": 0.63, "V": 0.62, "Ga": -1.04}, "charges_of_unlike_sites_e": {"Ga1": -0.93, "Ga2": -1.1}, "mean_basin_volumes_Å3": {"Nb": 16.4, "V": 12.4, "Ga": 17.3}}, "ground_state": {"method": "r²SCAN", "program": "our DFT code", "energy_above_hull_meV_per_atom": 19, "magnetic_order": "antiferromagnetic"}, "notes_on_the_results": {"notes": ["The remaining notes are on the crystal's structure and ground state.", "Only some starts reach its moments, and DFT often gives such a metal moments that the real one lacks, so this one's may not be real."]}, "run_times": {"this_property": ["Our DFT code, r²SCAN single point with Bader charges (32 atoms, 180 k-points, spin-polarised): 1.9 min on 16 vCPUs (AMD EPYC)."]}}